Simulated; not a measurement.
{"step": "SiH3Cl* → SiH3* + Cl*", "covered_by": "F*, 21 in the cell, or 15.4 a nm²", "face": "C54-TiSi₂(111)", "about": "Part of a network of reactions for the thermal atomic layer deposition of TiSi2 on itself. The slab was cut from the crystal at rev-vdW-DF2's lattice (a = 4.805, b = 8.267, c = 8.541 Å), and is 6.9 Å thick, with its lowest 42% of atoms held and Si outermost. In rev-vdW-DF2 it had the lowest surface energy of 26 endings of 9 low-index faces that aren't polar, each in its smallest cell, at chemical potentials midway between those of the film's equilibria with its two neighbouring solids. In rev-vdW-DF2's tests of this slab with Cl, CO and an adatom, a finer k-mesh than the energies' moved an energy of adsorption by up to 0.01 eV (1.1%), a wider cell (where the site was the same) by 0.006 eV (0.5%), and more held layers by 0.04 eV (3.5%), where the percentages are of those energies' mean size. The film is taken to be this form of the crystal, though it may grow in another, or be amorphous.", "method": "Plane-wave PAW DFT in our DFT code. rev-vdW-DF2 made the structures and vibrations, from starts that learned potentials proposed, and r²SCAN+rVV10, optB88-vdW and RPBE are single points on those structures. optB88-vdW is close kin to rev-vdW-DF2, so their agreement shows little. RPBE has no dispersion, so it binds large fragments too weakly, to the slab and to each other. A star marks what is adsorbed. Energies are electronic, with no zero-point energy unless they say so. PET-MAD ran with D3 dispersion. The slab is Ti24Si48, with its lowest 30 atoms held, in a cell of 1.36 nm² by 25 Å, with a dipole correction. Its k-mesh is 2×2 shifted for structures and 3×3 for energies, which are extrapolated from a Gaussian smearing of 0.2 eV. Each energy had a search for lower electronic states. rev-vdW-DF2's also tested for a magnet, and the other methods have spin only where it found one. In a bond or a structure the slab's atoms are marked (s) and the layer's (l), and z is from the slab's highest atom under the layer alone. Atoms count as bonded within 1.22 times the sum of their covalent radii plus 0.1 Å, and hollows of different stacking aren't told apart. Wavenumbers are with the slab held still, so by the reduced mass the stretch of a bond to one of its atoms is too low, by up to about half where that atom is much the lighter. The layer is held still too, so the stretch of a heavy atom's bond to one of its light atoms can be several times too low. The layer's copies are spectators, and whatever the equation names is added to them. Every structure has that same count, which stay whole on the slab but are arranged anew, and its energy is taken against the layer alone, as its own search arranged it, which needn't be the lowest way. What is added can squeeze the spectators into the rest of a small cell, which can cost more than on a wide face at this coverage. Only a metal atom that is added, bare or in a complex, may bond to spectators, and not if one of its ligands is their like. Any other bond to one counts as another species, and so as another step. Whether such a layer would form, or last at a process's temperature, isn't tested here. Each reactant and product is at its lowest found, in a cell of its own with the whole layer. But SiH3Cl* was sought by landing the free molecule, so a lower form may lie behind a barrier. A path may pass through such a form, and the values still count from the given one.", "the_layer_alone_in_rev-vdW-DF2": {"copies_by_their_bonds": {"F to 1 Si and 1 Ti": 11, "F to 1 Si": 9, "F to 2 Ti": 1}, "it_rebuilds_the_face": "It moves atoms of the slab by up to about 1.7 Å."}, "search": "The learned potential PET-MAD began 18 scans and 40 guesses with the bonds half made, tried tops in 64 further arrangements of the spectators, and refined the lowest. DFT tried 2 of its lowest paths, and a lower one may exist. Moves between sites, of the spectators too, are taken to be faster than the step.", "known_errors": ["Against 15 barriers of small molecules on Ru, Rh, Ir and NiAl, derived from measurements (three are those of functionals that match molecular beams, one of them RPBE), the mean absolute error was 0.41 eV (46% of the mean size) in rev-vdW-DF2, 0.50 (55%) in r²SCAN+rVV10, 0.35 (39%) in optB88-vdW and 0.16 (18%) in RPBE. On average rev-vdW-DF2 put the 7 from the gas 0.56 eV (77%) too low, the 5 splittings on the surface 0.29 eV (31%) too low and the 3 recombinations 0.28 eV (22%) too high. In rev-vdW-DF2, 29 differences between them of over 0.2 eV (0.87 on average) were 58% off, and 86% had the right sign. So rev-vdW-DF2 missed our pass mark (0.2 eV and 25%, with differences under 50% off and 85% right in sign). RPBE met it. Trends between faces are barely tested. No measured case had a halogen, a precursor or a large ligand, or was on Mo or a silicide.", "That check is of clean faces. Among spectators only two values were checked, water's binding among O on Ru and CO's barrier to burning among O on Rh (with 0.44 of a layer, against the measured 0.5), and the mean absolute error was 0.18 eV (20% of the mean size) in rev-vdW-DF2, 0.33 (37%) in r²SCAN+rVV10, 0.18 (21%) in optB88-vdW and 0.27 (30%) in RPBE. These are too few for a pass.", "A lower arrangement may exist. A fragment that is no step's reactant has seldom had such a start.", "Of 161 random states and tops on covered faces, a search twice as long from another seed found one lower by over 0.1 eV for 29 (18%), by 1.12 eV at most, and only a higher one for 25. It found one for 1 of the 2 that had none.", "In 14 random cases with no spin in the narrower cells, VASP's r²SCAN+rVV10 gave the saddles' heights over their two ends within 0.008 eV of this program's on average (1.0% of their mean size), and 0.04 eV at worst."], "outcome": "The top is a saddle that was converged on DFT's forces, with a negative curvature along its mode. DFT relaxations from its two sides gave the structures before and after it. Those could stop at 0.05 eV/Å, so either may be a shelf and no true minimum.", "top_above_the_free_molecule_eV": {"covered": {"r²SCAN+rVV10": 0.83, "optB88-vdW": 0.76, "RPBE": 2.13, "signs": "agree"}, "clean": {"rev-vdW-DF2": -0.07, "r²SCAN+rVV10": -0.06, "optB88-vdW": 0.02, "RPBE": 0.63}}, "top_above_the_products_eV": {"covered": {"r²SCAN+rVV10": 0.6, "optB88-vdW": 0.67, "RPBE": 0.8}, "clean": {"rev-vdW-DF2": 0.59, "r²SCAN+rVV10": 0.62, "optB88-vdW": 0.63, "RPBE": 0.59}}, "rise_of_the_top_from_the_clean_face_eV": {"optB88-vdW": 0.74, "RPBE": 1.51, "signs": "agree"}, "rates": {"about": "By transition-state theory, at kT/h over the highest in free energy of the top and the two sides, with no tunnelling, diffusion or count of equivalent paths. Where two fragments meet, a constant is per site, and is to be multiplied by both coverages. The adsorbate's atoms vibrate harmonically on a rigid slab, with imaginary modes and those under 50 cm⁻¹ raised to that, which understates the entropy of what is loosely bound. They leave out the layer's own vibrations and the entropy of its arrangements. The reactants apart have no energy here, so no rise to them is counted.", "°C": [200, 300, 400], "backward": {"rev-vdW-DF2_zero_point_change_to_the_top_eV": 0.01, "rev-vdW-DF2_prefactor_over_the_top_at_300_°C_per_s": "1.6e+12", "log10_rate_constant_per_s": {"rev-vdW-DF2": [5.6, 6.8, 7.6], "r²SCAN+rVV10": [5.7, 6.8, 7.6], "optB88-vdW": [5.0, 6.3, 7.1], "RPBE": [3.6, 5.1, 6.1], "range": [2.1, 1.7, 1.5], "range_without_RPBE": [0.7, 0.5, 0.5]}}}, "in_rev-vdW-DF2": {"apart": {"Cl*": "Cl to 1 Si", "SiH3*": "Si to 1 Si"}, "along_the_path": {"before": {"eV_against_the_top_on_the_structures_mesh": -1.24, "parting_Si1–Cl5_Å": 2.08, "bonded": "it lies clear of the slab"}, "top": {"eV_against_the_top_on_the_structures_mesh": 0.0, "parting_Si1–Cl5_Å": 2.56, "bonded": "Cl to 1 Si"}, "after": {"eV_against_the_top_on_the_structures_mesh": -0.58, "parting_Si1–Cl5_Å": 3.39, "bonded": "Si to 1 Si; Cl to 1 Si"}}, "at_the_top": {"bonds_to_the_slab_Å": {"Cl5–Si(s)": [2.17]}, "own_bonds_Å": {"Si1–H2": 1.48, "Si1–H3": 1.48, "Si1–H4": 1.48, "Si1–Cl5": 2.56}, "bader_charge_e": -0.14, "bader_charges_e": {"Si1": 2.35, "H2": -0.63, "H3": -0.59, "H4": -0.62, "Cl5": -0.66}, "work_function_eV": {"the_layer_alone": 6.09, "with_it": 5.63}, "wavenumbers_cm-1": "165i 88 123 137 163 264 330 464 567 809 940 951 2192 2232 2242", "to_the_nearest_spectators_Å": ["H3–F(l) 2.15", "Cl5–F(l) 2.77", "Si1–F(l) 2.81"], "structure_Å": "Si1 0.00 0.00 1.34; H2 -0.96 0.66 2.25; H3 0.86 1.00 0.67; H4 0.78 -1.07 2.00; Cl5 -1.84 -1.78 1.19; Si(s) -2.81 -1.51 -0.74; F(l) 1.76 1.40 -1.23; F(l) -4.19 -2.27 -0.19; F(l) -1.75 1.78 0.05"}}, "notes": ["In rev-vdW-DF2 the reactant's state has a rearranged layer and slab, which by themselves lie 0.74 eV below those against which the top is taken. The path wasn't joined to it, so no energy or rate is taken from that state.", "The two faces' tops are bound in unlike ways, so their difference includes a change of path."], "notes_on_the_results": {"doubts": ["Cl*, with the layer, moves an atom of the slab by about 2.15 Å, so it doesn't simply lie on the face as that was cut.", "SiH3*, with the layer, moves an atom of the slab by about 2.2 Å, so it doesn't simply lie on the face as that was cut.", "The top, with the layer, moves an atom of the slab by about 1.99 Å, so it doesn't simply lie on the face as that was cut."]}, "run_times": ["a search for a fragment's layers with the learned potential PET-MAD (102 atoms): 4,499 s on 16 vCPUs (AMD EPYC).", "anneals by molecular dynamics, and relaxations with a learned potential, and not DFT (93 atoms): 82 s on one shared H100.", "relaxations with a learned potential, and not DFT (93 atoms): 4 s on one shared H100.", "rev-vdW-DF2 relaxation of a slab in our DFT code, 5 runs (93 atoms): 66 to 125 s each on 16 vCPUs (AMD EPYC).", "rev-vdW-DF2 single point on a slab in our DFT code, with a search for lower electronic states, 6 runs (93 to 98 atoms): 23 to 458 s each on 16 vCPUs (AMD EPYC, Intel Xeon).", "a search for a fragment's poses with the learned potential PET-MAD (77 atoms): 206 s on 16 vCPUs (AMD EPYC).", "a search for a step's saddles with the learned potential PET-MAD, 2 runs (77 to 98 atoms): 1,537 to 3,242 s each on 16 vCPUs (AMD EPYC, Intel Xeon).", "a search for a fragment's poses among spectators with the learned potential PET-MAD (98 atoms): 1,499 s on 16 vCPUs (AMD EPYC).", "rev-vdW-DF2 search for a saddle and its ends in our DFT code, with the learned potential PET-MAD choosing the steps (98 atoms): 497 s on 16 vCPUs (AMD EPYC).", "r²SCAN+rVV10 single point on a slab in our DFT code, with a search for lower electronic states, 3 runs (93 to 98 atoms): 117 to 376 s each on 16 vCPUs (AMD EPYC, Intel Xeon).", "optB88-vdW single point on a slab in our DFT code, with a search for lower electronic states, 3 runs (93 to 98 atoms): 48 to 56 s each on 16 vCPUs (AMD EPYC).", "RPBE single point on a slab in our DFT code, with a search for lower electronic states, 3 runs (93 to 98 atoms): 45 to 82 s each on 16 vCPUs (AMD EPYC, Intel Xeon).", "rev-vdW-DF2 force constants of an adsorbate by finite differences in our DFT code (98 atoms): 518 s on 16 vCPUs (Intel Xeon)."]}